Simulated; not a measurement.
{"formula": "Zn2OSe", "space_group": "I-42d", "property": "Seebeck coefficient against doping and temperature", "of": {"carriers": "electrons"}, "method": {"name": "Boltzmann equation at a constant relaxation time, on r²SCAN's bands with spin–orbit coupling", "program": "The DFT code and BoltzTraP2 26.3.1", "known_error": "In our only tests with gaps over 1 eV in r²SCAN, on three oxides and TiCoSb, whose gaps reach 2.2 eV, it fell short of all 14 measured coefficients, typically by a third."}, "notes": ["BoltzTraP2 interpolated the bands from 148 k-points that symmetry leaves distinct, and misses further points near the edges by about 1 meV.", "Each mass is that of one parabolic band with as many electrons and the same conductivity or Seebeck coefficient.", "The values without an axis are for grains of all orientations side by side.", "While one sign of carrier conducts, the coefficient depends on how the relaxation time changes with energy, and not on its length. The second set of values has scattering in proportion to the density of states, which in doped crystals missed measurements by more, nearly always falling short, and sometimes had the wrong sign.", "The highest power factor is sought among the dopings of 10¹⁷ to 10²¹ per cm³ that give the coefficient the carriers' own sign, and leave the Fermi level within 0.5 eV of the gap.", "Doping only moves the Fermi level in the static crystal's bands, which is crude at 10²¹ per cm³. Phonon drag and polarons are left out, and whether the crystal can be so doped or so heated isn't calculated.", "The remaining notes are on the crystal's structure and ground state.", "The gap of an oxide of Zn, Cd, In or tetravalent Sn in r²SCAN is often half the real one."], "caution": "Some of these results are doubtful; see the notes after them.", "structure": {"cell": {"a": 5.092, "c": 10.129}, "sites": [["Zn", "8d", 0.176, 0.25, 0.125], ["O", "4a", 0, 0, 0], ["Se", "4b", 0, 0, 0.5]], "relaxed_in": "r²SCAN", "starting_structure": "a calculated one from the Alexandria database"}, "values": {"net_doping_per_cm3": [1e+18, 1e+19, 1e+20, 1e+21], "seebeck_coefficient_microvolt_per_K": {"300 K": [-240, -86, -23, null], "600 K": [-330, -152, -47, null], "900 K": [-386, -200, -70, null]}, "seebeck_coefficient_with_scattering_by_density_of_states_microvolt_per_K": {"300 K": [-191, -52, -7, null], "600 K": [-275, -103, -15, null], "900 K": [-327, -143, -26, null]}, "seebeck_coefficient_by_axis_microvolt_per_K": {"a": {"300 K": [-241, -87, -24, null], "600 K": [-331, -152, -48, null], "900 K": [-387, -201, -71, null]}, "c": {"300 K": [-239, -85, -23, null], "600 K": [-329, -150, -45, null], "900 K": [-384, -198, -68, null]}}, "conductivity_over_relaxation_time_1e18_per_ohm_m_s": {"300 K": [0.2, 1.8, 13, null], "600 K": [0.18, 1.7, 13, null], "900 K": [0.17, 1.6, 13, null]}, "conductivity_over_relaxation_time_by_axis_1e18_per_ohm_m_s": {"a": {"300 K": [0.19, 1.8, 13, null], "600 K": [0.18, 1.7, 13, null], "900 K": [0.17, 1.6, 12, null]}, "c": {"300 K": [0.21, 1.9, 14, null], "600 K": [0.2, 1.8, 13, null], "900 K": [0.18, 1.7, 13, null]}}, "undoped_seebeck_coefficient_microvolt_per_K": {"900 K": -524}, "undoped_seebeck_coefficient_with_scattering_by_density_of_states_microvolt_per_K": {"900 K": -561}, "undoped_seebeck_coefficient_by_axis_microvolt_per_K": {"a": {"900 K": -556}, "c": {"900 K": -468}}, "undoped_conductivity_over_relaxation_time_1e18_per_ohm_m_s": {"900 K": 0.012}, "undoped_conductivity_over_relaxation_time_by_axis_1e18_per_ohm_m_s": {"a": {"900 K": 0.011}, "c": {"900 K": 0.013}}, "undoped_carriers_of_each_sign_per_cm3": {"900 K": 6.4e+16}, "fermi_level_above_the_conduction_band_bottom_eV": {"300 K": [0.0, 0.11, 0.46, null], "600 K": [-0.06, 0.09, 0.45, null], "900 K": [-0.15, 0.05, 0.44, null]}, "conductivity_mass_in_electron_masses": {"300 K": [0.14, 0.16, 0.22, null], "600 K": [0.15, 0.16, 0.22, null], "900 K": [0.17, 0.17, 0.22, null]}, "seebeck_mass_in_electron_masses": {"300 K": [0.14, 0.14, 0.17, null], "600 K": [0.14, 0.14, 0.17, null], "900 K": [0.15, 0.15, 0.17, null]}, "highest_power_factor_over_relaxation_time_1e10_W_per_m_K2_s": {"300 K": 1.5, "600 K": 4.0, "900 K": 7.2}, "doping_at_that_power_factor_per_cm3": {"300 K": 4e+18, "600 K": 1e+19, "900 K": 3e+19}, "seebeck_coefficient_at_that_power_factor_microvolt_per_K": {"300 K": -134, "600 K": -134, "900 K": -135}, "gap_of_these_bands_eV": 1.13}, "ground_state": {"method": "r²SCAN", "program": "dft", "energy_above_hull_meV_per_atom": 102, "magnetic_order": "none"}, "notes_on_the_results": {"notes": ["The bands have a gap of 1.13 eV, against a gap of 1.15 eV without spin–orbit coupling.", "Within 0.3 eV of their bottom, the conduction bands have minima at Γ (one valley).", "The undoped values hang on the gap, and the coefficient above all on the assumption that electrons and holes have the same relaxation time. At 900 K they hold only for a perfect crystal, since a real one's defects can outnumber so few carriers. At 300 and 600 K the gap is too wide for the sums to give them.", "A null Seebeck coefficient at one doping is where the Fermi level would lie over 0.5 eV beyond the gap, which wasn't calculated."]}, "run_times": {"this_property": ["r²SCAN+SOC single point with band energies, 3 runs (8 atoms, 75 k-points): from 10 s (bands at 38 k-points) to 17 s (bands at 91 k-points) on 16 vCPUs (AMD EPYC), summing to 37 s.", "r²SCAN+SOC single point with band energies (8 atoms, 75 k-points, bands at 17 k-points): 19 s on 4 vCPUs (AMD EPYC).", "BoltzTraP2, band interpolation and Boltzmann transport (8 atoms, 10 bands, 148 irreducible k-points): 10 s on 4 vCPUs (AMD EPYC).", "BoltzTraP2, band interpolation and search for valleys (8 atoms, 10 bands, 148 irreducible k-points): 8 s on 4 vCPUs (AMD EPYC).", "Together these used 12 vCPU-minutes."]}}